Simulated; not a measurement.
{"formula": "FrCrMo2O8", "space_group": "P-3m1", "property": "relaxed structure and formation energy", "method": {"name": "r²SCAN+U (U = 1 eV on Cr and 2.7 eV on Mo)", "program": "dft", "known_error": "On oxides and halides with a U in our tests, it missed measured formation enthalpies by 0.03 eV per atom and volumes by 1% on average."}, "notes": ["DFT took every step of the relaxation. No distortion of lower symmetry was looked for, except any that an order of spins or orbitals brings, so the crystal may be unstable against one.", "The values with spin–orbit coupling rest on a further run, with no atom moved and the spins started along c. All the others leave it out.", "The hull is built from a list of measured and predicted phases of these elements, in the same method. Most of those were relaxed by a learned potential and then loosely by DFT, which in a few left the potential's cell as it was.", "The energies of the metals with a U, and of O₂, F₂ and Cl₂, each have a shift that is fitted to measured formation enthalpies.", "A label such as O1 counts that element's sites, in the structure's order.", "The formation energy is relative to bcc Fr (a calculated form, as the solid has never been made), Cr's fitted energy, Mo's fitted energy and O₂'s fitted energy.", "Our list of phases has no other structure of this formula, so none was compared.", "Nearly all the compounds of Fr from which the hull is built are copies of like elements' compounds, so a missing competing phase is likelier than usual.", "Francium has no stable isotope, so this crystal is radioactive.", "Its gap is called direct or indirect in the zone of the magnetic cell, which is twice as large as the crystal's primitive cell and folds its bands.", "In our tests on oxides, the gap in r²SCAN with a U missed measured ones by 0.5 eV on average, and was about as often too wide as too narrow.", "r²SCAN+U can choose the wrong magnetic order, or give one to a crystal that really has none."], "structure": {"cell": {"a": 5.686, "c": 8.285}, "sites": [["Fr", "1a", 0, 0, 0], ["Cr", "1b", 0, 0, 0.5], ["Mo", "2d", "1/3", "2/3", 0.2967], ["O", "2d", "1/3", "2/3", 0.0884], ["O", "6i", 0.1614, 0.8386, 0.3617]], "relaxed_in": "r²SCAN+U (U = 1 eV on Cr and 2.7 eV on Mo)", "before_relaxation": {"source": "a guess, made by putting other elements into another crystal's structure, with its cell estimated from like compounds, by learned potentials and a fit to DFT's volumes", "space_group": "P-3m1", "cell": {"a": 5.691, "c": 8.23}, "sites": [["Fr", "1a", 0, 0, 0], ["Cr", "1b", 0, 0, 0.5], ["Mo", "2d", "1/3", "2/3", 0.2924], ["O", "2d", "1/3", "2/3", 0.0815], ["O", "6i", 0.161, 0.839, 0.3595]]}}, "values": {"formation_energy_eV_per_atom": -2.128, "energy_above_hull_meV_per_atom": 0, "band_gap_eV": 2.97, "gap_is_direct": false, "least_direct_gap_eV": 3.1, "density_g_per_cm3": 4.26, "volume_Å3_per_atom": 19.33, "magnetic_order": "antiferromagnetic", "kind_of_order_is_decided_in_this_method": true, "net_moment_μB_per_formula_unit": 0.0, "formation_energy_with_spin_orbit_eV_per_atom": -2.127, "band_gap_with_spin_orbit_eV": 2.96, "dimensions_of_bonding": 3, "is_polar": false, "nearest_neighbours_Å": {"Mo–O": 1.73, "Cr–O": 1.96, "Fr–O": 3.36}, "neighbours": {"Fr": "12 O (6 at 3.36 and 6 at 3.39 Å)", "Cr": "6 O at 1.96 Å [CrO₆ octahedron]", "Mo": "4 O (1 at 1.73 and 3 at 1.78 Å) [MoO₄ tetrahedron]", "O1": "1 Mo at 1.73 Å and 3 Fr at 3.36 Å", "O2": "1 Mo at 1.78 Å, 1 Cr at 1.96 Å (Mo–O–Cr 162°) and 1 Fr at 3.39 Å"}, "shortest_distances_of_other_pairs_Å": {"Cr–Mo": 3.69}, "lowest_mixture_of_other_formulas": [{"formula": "Fr2Mo3O10", "space_group": "C2/c", "share_of_atoms": 0.625, "formation_energy_eV_per_atom": -2.072, "structure_is_by_analogy": true}, {"formula": "Cr2Mo3O12", "space_group": "Pbcn", "share_of_atoms": 0.236, "formation_energy_eV_per_atom": -2.062, "structure_is_from": "the Materials Project"}, {"formula": "Cr2O3", "space_group": "R-3c", "share_of_atoms": 0.139, "formation_energy_eV_per_atom": -2.375, "structure_is_from": "the Materials Project"}], "energy_above_that_mixture_meV_per_atom": -16}, "notes_on_the_results": {"notes": ["Through its 6 O, Cr shares corners with 6 Mo. Through its 4 O, Mo shares corners with 3 Cr. That count leaves out Fr.", "The relaxed crystal is itself among the listed phases, one built by analogy with a form of CsCrMo₂O₈.", "Occupations of the d shells' natural orbitals, out of 1 for each spin, with U = 1 eV on Cr and 2.7 eV on Mo: Cr, majority 0.96 × 3, 0.28 × 2 and minority 0.23 × 2, 0.09 × 3; Mo, 0.42 × 2, 0.40, 0.39, 0.38 in both spins."]}, "run_times": {"relaxation_and_ground_state": ["r²SCAN+U single point, 6 runs: from 24 s (12 atoms, 48 k-points, light settings) to 97 s (12 atoms, 240 k-points, spin-polarised) on 4 vCPUs (Intel Xeon), summing to 4.8 min.", "r²SCAN+U single point, 3 runs (24 atoms, spin-polarised): from 11 s (24 k-points, light settings) to 37 s (120 k-points) on 16 vCPUs (AMD EPYC), summing to 63 s.", "r²SCAN+U relaxation (12 atoms, 48 k-points, spin-polarised, 6 steps): 92 s on 4 vCPUs (Intel Xeon).", "r²SCAN+U single point with band energies, 3 runs (24 atoms, spin-polarised): from 14 s (12 k-points, bands at 14 k-points) to 61 s (120 k-points, bands at 73 k-points) on 16 vCPUs (AMD EPYC), summing to 2.0 min.", "r²SCAN+U+SOC single point with band energies (24 atoms, 12 k-points, bands at 14 k-points): 1.8 min on 16 vCPUs (AMD EPYC).", "Together these used 1.7 vCPU-hours."]}}